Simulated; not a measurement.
{"formula": "MgCdSe2", "space_group": "P3m1", "property": "point defect", "of": {"defect": "Cd on Mg's site"}, "method": {"name": "r²SCAN+rVV10 supercell at one k-point, searched from several starting structures in PBEsol, corrected for its size, and set against HSE06's band edges", "program": "VASP 6.6.1, with our DFT code for the band edges and the permittivity, and pydefect 0.10.1 for the correction"}, "notes": ["Charges from +2 to −2 were calculated, in a supercell of 48 atoms whose images lie 11.0 Å apart. There, at one mean-value k-point, away from Γ, VASP relaxed 14 defect structures with PBEsol, and then, with r²SCAN+rVV10, the best at each charge that the defect held. A relaxation stops, often at its first step in the second functional, once it is predicted to gain under 4 meV more in the first or 8 meV in the second, and that gain is counted. One that runs out of steps may have up to 50 meV left. The size correction (after Kumagai and Oba) uses a static permittivity of 7.8 to 8.2 by axis.", "An electron that might trap itself beside it wasn't sought. Only the nearest neighbours are listed, so longer bonds may be left out.", "The remaining notes are on the crystal's structure and ground state.", "The gap in r²SCAN+rVV10 is typically 20 to 30% too narrow, by our tests."], "caution": "Some of these results are doubtful; see the notes after them.", "structure": {"cell": {"a": 4.262, "c": 6.922}, "sites": [["Mg", "1a", 0, 0, 0], ["Cd", "1b", "1/3", "2/3", 0.4932], ["Se", "1a", 0, 0, 0.6285], ["Se", "1b", "1/3", "2/3", 0.1111]], "relaxed_in": "r²SCAN+rVV10", "starting_structure": "a calculated one from the Open Quantum Materials Database"}, "values": {"stable_charges": null, "transition_levels": null, "formation_energy_with_fermi_level_at_valence_band_top_eV": null, "formation_energy_with_fermi_level_in_mid_gap_eV": null}, "ground_state": {"method": "r²SCAN+rVV10", "program": "our DFT code", "energy_above_hull_meV_per_atom": 13, "magnetic_order": "none"}, "notes_on_the_results": {"notes": ["The band edges are HSE06's, by our DFT code, 2.4 eV apart. Aligned by the mean electrostatic potential, HSE06's valence-band top lies 0.30 eV below r²SCAN+rVV10's, and its conduction-band bottom 0.18 eV above r²SCAN+rVV10's, whose gap is 1.88 eV with the supercell's settings. Unless it is said below, a deep level stays put while those edges move, so its depth changes by that edge's shift.", "The defect's levels aren't settled, since at a charge of +2 the whole cell rearranged. Started from the same rearrangement, the perfect supercell gains nothing that matters in PBEsol, so the rearrangement is the defect's own, and reaches too far for this cell.", "The study goes on without counting those runs of the defect, so none of the numbers below is settled. That leaves no calculated state at a charge of +2, though one there may be stable. It may lie far lower, so any formation energy below may be far too high, and any charge beyond those that were calculated is a guess. The states that are counted give no level in the gap.", "At a charge of 0, it has 4 Se at 2.66 Å, where Mg had 4 Se at 2.58 Å.", "Formation energy, not settled: −0.02 eV with the Fermi level in mid-gap (−0.02 eV at the valence-band top and −0.02 eV at the conduction-band bottom), under the conditions of growth that favour the defect most, with chemical potentials, counted from the elements at 0 K, of 0.00 eV for Cd and −1.49 eV for Mg, in equilibrium with solid CdSe from the Materials Project and solid MgSe from the Materials Project. Where the energy is below zero, the defect would form until it had moved the Fermi level. These energies put the crystal 13 meV per atom above its competing phases of other formulas, which is within the functional's error, so it is taken as level with them, which narrows the chemical potentials' range or fixes them.", "At a charge of +2 at least one starting structure didn't settle, or rearranged the whole cell, and is left out.", "These further numbers aren't settled. A state at a charge of +2 isn't counted, since the whole cell rearranged. If it is counted, then by r²SCAN+rVV10's own states, at +2 and 0, the uncounted state at a charge of +2 misses being stable by 1.22 eV."], "on_the_method": {"known_error": "This sort of defect wasn't checked systematically, but donors' levels deeper than 0.1 eV were 0.4 eV from measured ones on average, and anion vacancies' 0.6 eV; formation energies were 0.5 eV off for Schottky and Frenkel pairs, nearly all in halides, and a like calculation of neutral oxygen vacancies was 0.8 eV off."}}, "run_times": {"this_property": ["Our DFT code, r²SCAN single point, 2 runs (4 atoms): 7 s (108 k-points) and 9 s (450 k-points) on 4 vCPUs (AMD EPYC).", "Our DFT code, r²SCAN single point with band energies, 2 runs (4 atoms, 108 k-points): 6 s (bands at 3 k-points) and 8 s (bands at 69 k-points) on 4 vCPUs (AMD EPYC).", "Our DFT code, HSE06 single point (4 atoms, 108 k-points): 12 s on 16 vCPUs (Intel Xeon).", "Our DFT code, r²SCAN single point with band energies (4 atoms, 240 k-points, bands at 4 k-points): 10 s on 4 vCPUs (Intel Xeon).", "Our DFT code, r²SCAN DFPT Γ-point phonons, permittivity and Born charges with their ground state (4 atoms, 196 k-points, further k-points of its own for the field's response): 58 s on 4 vCPUs (Intel Xeon).", "pydefect, finite-size charge corrections, 13 runs: 1 to 3 s each on 4 vCPUs (AMD EPYC), summing to 26 s.", "Its runs, timed or not, include those on the perfect crystal, and any on an element, but not those behind its hull of competing phases."]}}